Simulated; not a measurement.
{"material": "amorphous TeO₂", "defect": "Ge in place of Te", "method": "These results are calculated by density functional theory, in the hybrid HSE06 unless a key names another functional. The film is modelled by 6 periodic cells, with no surface, which were chosen from 8 for a low energy and a wide gap. First the learned potential PET-MAD-S 1.6 quenched them from the melt at about 50 K/ps, with springs to keep hot anions from pairing. r²SCAN then aged each by keeping whichever of over 100 local disturbances lowered it, and r²SCAN+rVV10 relaxed it to zero stress. Plain r²SCAN then relaxed its atoms once more. Each site is a random Te atom of a cell. The film only relaxes about the defect, and isn't melted or annealed with it, so an impurity that was there during growth may be bonded otherwise. Our plane-wave PAW DFT code relaxed each charge at fixed volume and spin, first in r²SCAN (500 eV) from distorted starts and from the neighbouring charges' structures, and then in HSE06 (450 eV) from the best of those, at Γ. Spin–orbit coupling and zero-point motion are left out. Charged cells have Kumagai and Oba's correction, and vertical levels that of Gake et al., both in our own code, with the film's dielectric constants from perturbation theory in r²SCAN, at Γ in one to three of its cells.", "known_error": "In our tests, mostly on vacancies, H and main-group guests in oxides and nitrides, a site's thermodynamic level in HSE06 moved by 0.05 eV in VASP at the same structures (root mean square), by 0.2 in a cell four times as large, and by 0.2 with 60% more starts, which moved a mean of six sites by 0.1. Most hardly moved, and a few by 1 eV or more. Those starts moved HSE06's vertical levels by 0.4 eV, and formation energies in both HSE06 and r²SCAN by 0.2, apart from two sites in Si₃N₄. Where we compared them, HSE06's gaps of such cells lay from about 1.5 eV under measured ones (SiO₂ and AlN) to about 1 over (Nb₂O₅), so whether a level near an edge is in a real film's gap isn't settled.", "check_against_measurements": "In HSE06, eleven vertical levels in amorphous oxides were 0.9 eV from measured absorption, photoemission and detrapping energies (root mean square), which misses our bar of 0.6, though an absorption also has the attraction that these leave out. The error in a change was 1.2 eV, against 2.1 for predicting none. HSE06's thermodynamic levels in two silicate glasses failed against redox potentials in melts: under 80% of pairs were in order, and changes were worse than predicting none. A melt compensates each charge and these cells don't, and the errors follow the defect's charge, by about 1 eV for each unit.", "definitions": "A level is the Fermi level at which two relaxed charges are equal in energy, whatever barrier lies between them. A vertical level keeps the atoms of its first charge, and has no attraction between electron and hole. Each method's edges are its own highest filled and lowest empty levels of the same cell with nothing added. They can be tail states, and they and the film's own traps can lie on the miscoordinated atoms that a fast quench leaves. U is the level at which a charge gains an electron less that at which it loses one. It is given only at sites where every carrier is on or beside the defect, and the spin on the Ge changes in both steps with no bond between anions made or broken, so its mean needn't be the difference of the mean levels. A carrier counts as spread if under about half of it lies in a sphere of 15 atoms' volume. So small a cell can't hold a shallow, hydrogen-like state. A state with no unpaired electron is spin-restricted. Each method has its own state of each charge, which is the lowest that it found, except that one with a spread carrier has to be 0.7 eV lower to count, and one with a carrier trapped elsewhere 0.5 eV. Charges that weren't tried can be lower, as the film itself can trap further carriers. A bond is any contact within 0.45 Å of the covalent radii's sum that no third atom bridges at over 80°. Formation energies have the Fermi level at the method's own valence edge, and exchange atoms with Ge and trigonal Te. They leave out what the glass itself gained, where undoing the defect shows a gain. If the Ge held all the change, its formal valence would be the charge plus 4. An atom's spin or share is that in its Voronoi cell.", "charges_tried": ["+1", "0", "−1", "−2"], "site": "5 of 6", "place_angstrom": [2.12, -0.57, 10.08], "bonds_of_the_Te_that_was_there_in_r2scan": "O at 1.88, O at 1.90, O at 1.91 Å", "the_host_cells_atoms_by_number_of_bonds_in_r2scan": {"O": {"1": 1, "2": 65, "3": 2}, "Te": {"3": 4, "4": 25, "5": 5}}, "structure_before_relaxing_made_from_the_r2scan_host": {"lattice_angstrom": [[12.574, 0.032, -0.291], [0.032, 11.665, -0.038], [-0.258, -0.028, 11.181]], "positions_angstrom": {"O1": [0.52, 10.68, 10.92], "O2": [9.91, 9.44, 11.04], "O3": [12.0, 6.35, 7.0], "O4": [8.89, 9.52, 8.34], "O5": [4.93, 3.18, 3.25], "O6": [6.46, -0.12, 7.55], "O7": [4.6, 9.56, 8.52], "O8": [0.68, 1.21, 1.85], "O9": [9.01, 0.64, 2.84], "O10": [11.09, 11.69, 1.12], "O11": [9.61, 11.72, 9.86], "O12": [6.36, 7.55, 6.19], "O13": [-0.22, 10.76, 5.29], "O14": [4.66, 12.08, 9.46], "O15": [1.42, 6.63, 9.07], "O16": [10.98, 7.54, 3.97], "O17": [11.36, 1.47, 5.53], "O18": [5.61, 6.87, 1.09], "O19": [7.03, 4.69, 2.58], "O20": [1.68, 0.6, 4.21], "O21": [7.21, 0.38, 4.92], "O22": [8.12, 9.42, 5.86], "O23": [4.59, 0.65, 3.87], "O24": [3.28, 0.11, 6.55], "O25": [2.53, 8.53, 4.22], "O26": [6.28, 4.88, 5.24], "O27": [0.02, 3.37, 7.54], "O28": [4.79, 9.3, 2.68], "O29": [5.61, 9.98, 0.07], "O30": [5.69, 5.47, 7.79], "O31": [7.09, 2.93, 7.93], "O32": [1.32, 0.84, 9.11], "O33": [3.72, 7.37, 7.41], "O34": [8.34, 7.42, 3.87], "O35": [7.58, 5.13, 9.59], "O36": [7.89, 8.66, 1.48], "O37": [6.65, 11.11, 2.4], "O38": [5.49, 1.29, 0.87], "O39": [0.52, 7.61, 2.52], "O40": [2.51, 8.98, 1.06], "O41": [3.1, 2.18, 10.62], "O42": [5.11, 4.01, 11.7], "O43": [0.84, 6.34, 4.96], "O44": [9.68, 4.63, 2.77], "O45": [0.65, 10.22, 2.67], "O46": [10.0, 9.7, 2.61], "O47": [5.34, 10.16, 5.55], "O48": [10.81, 9.16, 6.41], "O49": [1.93, 9.74, 8.71], "O50": [10.05, 4.81, 7.82], "O51": [2.04, 5.76, 11.63], "O52": [7.14, 1.06, 10.08], "O53": [2.51, 4.11, 2.59], "O54": [10.71, 2.78, 1.19], "O55": [10.77, 4.08, 5.16], "O56": [1.33, 8.16, 6.81], "O57": [4.98, 7.26, 4.18], "O58": [8.3, 6.22, 0.66], "O59": [10.3, 7.45, 8.75], "O60": [10.53, 5.27, -0.52], "O61": [3.19, 4.52, 9.29], "O62": [9.31, 2.81, 9.74], "O63": [8.18, 2.91, 4.42], "O64": [10.93, 11.56, 7.61], "O65": [2.87, 2.57, 7.71], "O66": [3.0, 2.61, 5.1], "O67": [12.52, 3.76, 3.04], "O68": [0.62, 3.38, 0.46], "Te69": [6.67, 8.85, 4.73], "Te70": [9.38, 10.82, 1.13], "Te71": [9.65, 7.74, 2.56], "Te72": [0.66, 9.06, 1.11], "Te73": [5.09, 2.16, 10.44], "Te74": [8.06, 4.77, 4.2], "Te75": [10.74, 3.15, 3.32], "Te76": [2.0, 1.42, 6.29], "Te77": [3.09, 9.16, 7.18], "Te78": [0.92, 4.69, 1.84], "Te79": [2.96, 6.22, 10.08], "Te80": [5.95, 10.69, 9.18], "Te81": [5.45, 0.39, 5.89], "Te82": [9.3, 8.22, 6.93], "Te83": [7.28, 1.23, 3.2], "Te84": [7.06, 7.59, 0.18], "Te85": [10.67, 11.23, 5.78], "Te86": [1.27, 6.26, 6.94], "Te87": [11.96, 1.75, 0.25], "Te88": [10.88, 2.98, 6.72], "Te89": [5.0, 6.13, 6.02], "Te90": [8.67, 4.44, 11.09], "Te91": [3.6, 7.85, 2.86], "Te92": [8.45, 1.45, 8.8], "Te93": [0.02, 11.86, 3.44], "Te94": [11.26, 5.83, 8.82], "Te95": [3.37, 2.03, 3.28], "Te96": [0.31, 8.09, 4.4], "Te97": [7.46, 4.74, 7.73], "Te98": [5.14, 4.82, 2.17], "Te99": [10.5, 10.14, 9.27], "Te100": [1.91, 2.93, 9.31], "Te101": [4.96, 10.93, 1.55], "Ge102": [2.12, -0.57, 10.08]}}, "gap_in_hse06_ev": 3.88, "gap_in_r2scan_ev": 3.06, "levels": [{"charges": "+1/0", "above_valence_edge_in_hse06_ev": 0.61, "below_conduction_edge_in_hse06_ev": 3.27, "above_valence_edge_in_r2scan_ev": 0.21, "notes_on_hse06": ["Here a carrier lies mainly on the film's atoms beyond the defect's first neighbours at charge +1, in a trap that the film has anyway or that the defect made."]}, {"charges": "0/−1", "above_valence_edge_in_hse06_ev": 3.23, "below_conduction_edge_in_hse06_ev": 0.64, "above_valence_edge_in_r2scan_ev": 2.67}, {"charges": "−1/−2", "above_valence_edge_in_hse06_ev": 1.88, "below_conduction_edge_in_hse06_ev": 2.0, "above_valence_edge_in_r2scan_ev": 1.44}, {"charges": "0/−2", "above_valence_edge_in_hse06_ev": 2.56, "below_conduction_edge_in_hse06_ev": 1.32, "above_valence_edge_in_r2scan_ev": 2.05}], "vertical_levels": [{"from_charge": "−1", "to_charge": "0", "above_valence_edge_in_hse06_ev": 0.54, "below_conduction_edge_in_hse06_ev": 3.34}, {"from_charge": "−1", "to_charge": "−2", "above_valence_edge_in_hse06_ev": 3.47, "below_conduction_edge_in_hse06_ev": 0.4}, {"from_charge": "−2", "to_charge": "−1", "above_valence_edge_in_hse06_ev": 0.25, "below_conduction_edge_in_hse06_ev": 3.62}], "u_by_charge_in_hse06_ev": {"−1": -1.35}, "states_in_hse06": [{"charge": "+1", "unpaired_electrons": 1, "carriers": "some trapped elsewhere in the film", "lowest_of_the_charges_tried_at_fermi_levels": "below 0.61 eV", "formation_energy_in_r2scan_ev": -1.84, "correction_included_in_hse06_ev": -0.01, "bonds_of_the_added_Ge": "O at 1.74, O at 1.75, O at 1.76, O at 1.82 Å", "atoms_with_most_spin": [{"atom": "Te81", "spin": 0.3, "from_the_added_atom_angstrom": 4.9, "bonds": "O at 1.86, O at 1.97, O at 2.01, O at 2.01, O at 2.05 Å"}, {"atom": "O6", "spin": 0.15, "from_the_added_atom_angstrom": 4.2, "bonds": "Te at 1.97, Te at 2.02 Å"}, {"atom": "O23", "spin": 0.15, "from_the_added_atom_angstrom": 6.0, "bonds": "Te at 2.01, Te at 2.01 Å"}, {"atom": "O21", "spin": 0.14, "from_the_added_atom_angstrom": 6.8, "bonds": "Te at 1.92, Te at 2.01 Å"}], "unpaired_electrons_tried_in_either_method": [1], "starts": {"HSE06": 3, "r²SCAN": 9}, "largest_force_ev_per_angstrom": 0.047, "relaxed_positions_of_atoms_that_moved_over_0.15_angstrom": {"O1": [1.49, 11.05, 11.2], "O6": [5.93, 0.02, 7.7], "O7": [4.71, 9.15, 8.5], "O8": [0.6, 1.43, 2.03], "O12": [6.22, 7.48, 5.9], "O14": [4.07, 11.59, 9.69], "O15": [1.37, 6.47, 8.97], "O16": [11.17, 7.67, 3.9], "O18": [5.77, 6.64, 0.87], "O20": [1.62, 0.81, 4.34], "O21": [7.1, 0.47, 5.03], "O22": [8.0, 9.46, 6.07], "O23": [4.55, 0.8, 4.06], "O24": [3.34, 0.29, 6.53], "O25": [2.79, 8.32, 4.19], "O26": [6.3, 4.66, 5.31], "O28": [5.02, 8.94, 2.66], "O31": [6.84, 2.89, 8.1], "O32": [1.53, 0.95, 8.92], "O33": [3.51, 7.24, 7.38], "O34": [8.53, 7.66, 4.09], "O37": [6.62, 11.03, 2.54], "O38": [5.26, 1.1, 0.95], "O39": [0.66, 7.86, 2.36], "O40": [2.85, 8.99, 1.19], "O41": [3.0, 2.28, 10.79], "O42": [5.54, 3.69, 11.67], "O43": [0.92, 6.43, 4.83], "O45": [1.0, 10.46, 2.67], "O49": [2.09, 9.7, 8.8], "O52": [7.01, 1.11, 10.28], "O57": [4.94, 6.45, 3.78], "O58": [8.52, 6.24, 0.58], "O60": [10.59, 5.15, -0.7], "O61": [3.29, 4.51, 9.45], "O62": [9.17, 2.81, 9.61], "O65": [2.91, 2.77, 7.71], "O66": [2.99, 2.79, 5.13], "O67": [12.41, 3.97, 3.0], "Te69": [6.84, 8.91, 4.73], "Te72": [1.07, 9.44, 1.05], "Te73": [4.99, 2.15, 10.64], "Te76": [2.01, 1.63, 6.37], "Te80": [5.63, 10.53, 9.28], "Te81": [5.28, 0.31, 5.86], "Te84": [7.24, 7.55, 0.17], "Te89": [5.01, 5.96, 5.81], "Te91": [3.65, 7.63, 2.72], "Te92": [8.18, 1.43, 8.87], "Te94": [11.31, 5.77, 8.67], "Te95": [3.33, 2.21, 3.32], "Te96": [0.48, 8.17, 4.25], "Te98": [5.2, 4.82, 1.99], "Te101": [4.96, 10.7, 1.68], "Ge102": [2.25, -0.44, 9.7]}}, {"charge": "0", "unpaired_electrons": 0, "lowest_of_the_charges_tried_at_fermi_levels": "above 0.61 eV and below 2.56 eV", "formation_energy_in_r2scan_ev": -1.63, "bonds_of_the_added_Ge": "O at 1.74, O at 1.75, O at 1.77, O at 1.81 Å", "unpaired_electrons_tried_in_either_method": [0], "starts": {"HSE06": 1, "r²SCAN": 10}, "largest_force_ev_per_angstrom": 0.023, "relaxed_positions_of_atoms_that_moved_over_0.15_angstrom": {"O1": [1.49, 11.0, 11.18], "O3": [12.02, 6.29, 6.85], "O4": [8.93, 9.46, 8.51], "O6": [5.96, -0.02, 7.81], "O7": [4.73, 9.11, 8.45], "O8": [0.63, 1.4, 2.02], "O12": [6.09, 7.58, 5.85], "O14": [4.08, 11.52, 9.71], "O15": [1.36, 6.46, 8.95], "O16": [11.21, 7.67, 3.9], "O18": [5.75, 6.65, 0.89], "O20": [1.63, 0.74, 4.33], "O22": [7.92, 9.49, 6.24], "O25": [2.84, 8.23, 4.23], "O26": [6.34, 4.7, 5.33], "O27": [-0.14, 3.29, 7.6], "O28": [5.05, 8.91, 2.76], "O29": [5.61, 9.78, 0.19], "O31": [6.81, 2.87, 8.13], "O32": [1.55, 0.91, 8.92], "O33": [3.49, 7.2, 7.39], "O34": [8.56, 7.77, 4.17], "O38": [5.23, 1.06, 0.97], "O39": [0.71, 7.83, 2.36], "O40": [2.88, 8.99, 1.23], "O41": [3.01, 2.25, 10.77], "O42": [5.54, 3.63, 11.66], "O43": [0.91, 6.4, 4.82], "O45": [0.98, 10.42, 2.65], "O49": [2.1, 9.67, 8.78], "O50": [10.04, 4.8, 7.66], "O51": [1.96, 5.86, 11.55], "O52": [7.05, 1.11, 10.35], "O57": [4.94, 6.33, 3.75], "O58": [8.5, 6.24, 0.58], "O60": [10.58, 5.17, -0.71], "O61": [3.27, 4.5, 9.46], "O62": [9.18, 2.82, 9.59], "O65": [2.91, 2.74, 7.7], "O67": [12.43, 3.94, 2.99], "Te69": [6.77, 9.1, 4.83], "Te71": [9.7, 7.83, 2.7], "Te72": [1.09, 9.39, 1.04], "Te73": [5.01, 2.09, 10.64], "Te76": [2.03, 1.56, 6.37], "Te77": [3.05, 9.01, 7.19], "Te80": [5.66, 10.47, 9.27], "Te81": [5.33, 0.48, 5.95], "Te84": [7.22, 7.56, 0.19], "Te89": [5.01, 5.98, 5.8], "Te91": [3.69, 7.58, 2.73], "Te92": [8.18, 1.41, 8.91], "Te94": [11.31, 5.74, 8.64], "Te96": [0.51, 8.15, 4.25], "Te97": [7.36, 4.61, 7.73], "Te98": [5.18, 4.75, 2.0], "Te101": [4.95, 10.65, 1.7], "Ge102": [2.27, -0.48, 9.69]}}, {"charge": "−1", "unpaired_electrons": 1, "carriers": "on or beside the defect", "formation_energy_in_r2scan_ev": 1.03, "correction_included_in_hse06_ev": 0.16, "bonds_of_the_added_Ge": "O at 1.79, O at 1.80, O at 1.81 Å", "atoms_with_most_spin": [{"atom": "Ge102", "spin": 0.52}, {"atom": "O1", "spin": 0.12, "from_the_added_atom_angstrom": 1.8, "bonds": "Ge at 1.80, Te at 2.00 Å"}, {"atom": "O49", "spin": 0.1, "from_the_added_atom_angstrom": 1.8, "bonds": "Ge at 1.81, Te at 1.93 Å"}], "other_minima": [{"uncorrected_energy_over_this_in_hse06_ev": -0.32, "unpaired_electrons": 1, "carriers": "some trapped elsewhere in the film"}], "unpaired_electrons_tried_in_either_method": [1], "starts": {"HSE06": 2, "r²SCAN": 16}, "largest_force_ev_per_angstrom": 0.014, "relaxed_positions_of_atoms_that_moved_over_0.15_angstrom": {"O1": [0.71, 10.74, 11.08], "O7": [4.77, 9.46, 8.53], "O40": [2.65, 9.03, 1.22], "O49": [2.1, 9.63, 8.92], "Te72": [0.81, 9.14, 1.07], "Te77": [3.12, 9.14, 7.35], "Te100": [1.84, 2.77, 9.3]}}, {"charge": "−2", "unpaired_electrons": 0, "carriers": "on or beside the defect", "lowest_of_the_charges_tried_at_fermi_levels": "above 2.56 eV", "formation_energy_in_r2scan_ev": 2.47, "correction_included_in_hse06_ev": 0.5, "bonds_of_the_added_Ge": "O at 1.83, O at 1.88, O at 1.93 Å", "unpaired_electrons_tried_in_either_method": [0, 2], "starts": {"HSE06": 1, "r²SCAN": 18}, "largest_force_ev_per_angstrom": 0.024, "relaxed_positions_of_atoms_that_moved_over_0.15_angstrom": {"O1": [1.0, 7.7, 10.92], "O3": [11.97, 6.27, 6.78], "O4": [8.89, 9.45, 8.51], "O6": [6.18, 0.01, 7.75], "O7": [4.99, 9.1, 8.16], "O8": [0.74, 1.07, 1.86], "O9": [8.94, 0.76, 2.71], "O12": [6.01, 7.61, 5.65], "O14": [4.14, 11.44, 9.51], "O15": [1.34, 6.34, 8.74], "O16": [11.16, 7.97, 3.84], "O18": [5.68, 6.74, 0.84], "O20": [1.78, 0.65, 4.34], "O22": [7.92, 9.46, 6.21], "O23": [4.57, 0.75, 4.01], "O24": [3.51, 0.21, 6.69], "O25": [2.86, 7.99, 4.2], "O26": [6.45, 4.79, 5.33], "O27": [-0.19, 3.33, 7.7], "O28": [5.05, 8.92, 2.82], "O29": [5.59, 9.72, 0.21], "O30": [5.78, 5.62, 7.63], "O31": [6.88, 2.94, 8.05], "O32": [1.55, 0.36, 8.51], "O33": [3.68, 7.13, 7.17], "O34": [8.53, 7.74, 4.09], "O38": [5.24, 0.95, 0.85], "O39": [0.66, 7.74, 2.32], "O40": [2.8, 9.25, 1.45], "O41": [3.16, 2.63, 10.99], "O42": [5.82, 3.47, 11.71], "O43": [0.68, 6.37, 4.71], "O45": [0.64, 10.22, 2.88], "O46": [9.86, 9.88, 2.62], "O47": [5.36, 10.35, 5.54], "O49": [2.41, 9.28, 8.76], "O50": [10.01, 4.87, 7.69], "O51": [1.88, 5.24, 11.23], "O52": [7.1, 1.18, 10.31], "O53": [2.42, 4.42, 2.64], "O56": [1.37, 8.06, 6.64], "O57": [4.89, 6.2, 3.52], "O58": [8.44, 6.32, 0.54], "O59": [10.44, 7.46, 8.63], "O60": [10.58, 5.26, -0.69], "O61": [3.48, 4.93, 9.37], "O62": [9.22, 2.87, 9.61], "O64": [10.74, 11.52, 7.65], "O65": [3.03, 2.63, 8.14], "O66": [3.17, 2.73, 5.38], "Te69": [6.77, 9.18, 4.76], "Te70": [9.35, 10.97, 1.11], "Te71": [9.63, 7.95, 2.62], "Te72": [1.01, 9.14, 1.0], "Te73": [5.11, 2.12, 10.62], "Te76": [2.08, 1.43, 6.99], "Te77": [3.2, 8.93, 7.08], "Te79": [2.53, 6.67, 10.13], "Te80": [5.73, 10.49, 9.14], "Te81": [5.36, 0.57, 5.96], "Te86": [1.22, 6.17, 6.63], "Te89": [4.99, 5.98, 5.84], "Te90": [8.69, 4.54, 10.97], "Te91": [3.73, 7.57, 2.64], "Te92": [8.25, 1.46, 8.88], "Te93": [0.17, 11.87, 3.58], "Te94": [11.33, 5.78, 8.63], "Te95": [3.28, 2.14, 3.63], "Te96": [0.48, 8.22, 4.23], "Te98": [5.16, 4.69, 2.04], "Te100": [2.19, 3.6, 9.7], "Te101": [4.96, 10.67, 1.66], "Ge102": [2.27, -0.77, 9.76]}}]}